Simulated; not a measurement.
{"formula": "SrTiF6", "space_group": "Fm-3m", "property": "dielectric response", "method": {"name": "r²SCAN perturbation theory, at 0 K", "program": "dft", "known_error": "In our tests against measurements, in r²SCAN, electronic permittivities under 5, in transition metals' compounds, were typically 10% off (4 crystals), and static ones under 20 were 4% off (85, mostly measured at room temperature)."}, "notes": ["The indices and the reflectance, at normal incidence, hold well below the gap and above the vibrations, and the polarisability is by Clausius and Mossotti's relation.", "Tensors have x along a and y in the plane of a and b, and a Born tensor is that of the atom at its site's listed position, with a row for each direction of the field.", "The listed frequencies are harmonic, at Γ and transverse, with each degenerate set given once, and a negative one is imaginary. Stability away from Γ wasn't calculated.", "The remaining notes are on the crystal's structure and ground state.", "The gap of a halide in r²SCAN is typically 25 to 35% too narrow, by our tests."], "caution": "Some of these results are doubtful; see the notes after them.", "values": {"static_permittivity": 5.52, "electronic_permittivity": 1.97, "ionic_permittivity": 3.55, "refractive_index": 1.4, "principal_refractive_indices": [1.405, 1.405, 1.405], "birefringence": 0.0, "reflectance_below_the_gap": 0.028, "electronic_polarisability_Å3_per_formula_unit": 9.21, "static_permittivity_tensor": [[5.52, 0, 0], [0, 5.52, 0], [0, 0, 5.52]], "electronic_permittivity_tensor": [[1.97, 0, 0], [0, 1.97, 0], [0, 0, 1.97]], "born_charges_e": [{"site": "Sr", "mean": 2.72}, {"site": "Ti", "mean": 4.42}, {"site": "F", "mean": -1.19, "tensor": [[-2.41, 0, 0], [0, -0.58, 0], [0, 0, -0.58]]}], "infrared_active_frequencies_cm-1": [152, 299, 549], "permittivity_that_each_adds": [2.52, 0.0, 1.02], "other_optical_frequencies_cm-1": [-14, 135, 263, 486, 643], "highest_polar_longitudinal_frequency_cm-1": 685}, "structure": {"cell": {"a": 8.571}, "sites": [["Sr", "4a", 0, 0, 0], ["Ti", "4b", 0.5, 0.5, 0.5], ["F", "24e", 0.2817, 0, 0]], "relaxed_in": "r²SCAN", "starting_structure": "a calculated one, made by putting other elements into a structure from the Materials Project or the Crystallography Open Database and relaxing it with the learned potential PET-OMat"}, "ground_state": {"method": "r²SCAN", "program": "dft", "energy_above_hull_meV_per_atom": 14, "magnetic_order": "none"}, "notes_on_the_results": {"notes": ["Of the 3.55 that the ions add to the mean permittivity, 2.52 comes from the vibration at 152 cm⁻¹ (kinetic energy 55% Sr and 44% F) and 1.02 from that at 549 cm⁻¹ (56% F and 44% Ti).", "The lowest optical vibration's kinetic energy is 100% F, and the highest one's 100% F.", "The lowest frequency is too near zero to tell whether the crystal would distort, since for such a vibration a real one under 29 cm⁻¹ can't be told from an imaginary one.", "The structure's symmetry forbids piezoelectricity.", "The remaining notes are on the crystal's structure and ground state.", "The crystal lies 14 meV per atom above another structure of this formula, one built by analogy with a form of BaTiF₆, in space group R-3m."]}, "run_times": {"this_property": ["r²SCAN DFPT Γ-point phonons, permittivity and Born charges with their ground state (8 atoms, 4×4×4 k-mesh, further k-points of its own for the field's response): 27 s on 4 vCPUs (AMD EPYC)."]}}